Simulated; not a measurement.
{"formula": "CaGeP2", "space_group": "I-42d", "property": "elastic stiffness", "method": {"name": "r²SCAN, from the stresses under small strains with the atoms relaxed, at 0 K", "program": "dft", "known_error": "In our tests of r²SCAN on semiconductors and insulators without moments, the bulk modulus was typically 6% from the measured one (167 crystals), and the shear modulus 4%, mostly too high (57)."}, "caution": "Some of these results are doubtful; see the notes after them.", "values": {"bulk_modulus_GPa": null, "shear_modulus_GPa": null, "young_modulus_GPa": null, "poisson_ratio": null, "elastically_stable": null, "elastic_constants_GPa": null, "density_g_per_cm3": 3.14}, "structure": {"cell": {"a": 6.675, "c": 8.28}, "sites": [["Ca", "4a", 0, 0, 0], ["Ge", "4b", 0, 0, 0.5], ["P", "8d", 0.318, 0.25, 0.125]], "relaxed_in": "r²SCAN", "starting_structure": "a calculated one from the Alexandria database"}, "ground_state": {"method": "r²SCAN", "program": "dft", "energy_above_hull_meV_per_atom": 88, "magnetic_order": "none"}, "notes_on_the_results": {"notes": ["Two cells with opposite strains lie on average 0.07 meV per atom lower than they would if their stress were linear in the strain, so the stresses give no reliable elastic constants. That happens where the structure is a shallow saddle at 0 K, so that a small strain of either sign tips its atoms off their places.", "A linear fit to the stresses all the same gives, in GPa, C₁₁ = 138, C₁₂ = 51.4, C₁₃ = 39.0, C₃₃ = 45.1, C₄₄ = 22.7, C₆₆ = −73.4 (atoms relaxed under strains of about 1%, x along a and y in the plane of a and b). By those the crystal would be mechanically unstable, but such a fit can't show that it is. These numbers may be far off, and don't count as results.", "The remaining notes are on the crystal's structure and ground state.", "At its size, the gap in r²SCAN is typically 20 to 40% too narrow, by our tests, and can be under half the real one."]}, "run_times": {"this_property": ["r²SCAN relaxation in a fixed cell for the elastic constants, 2 runs (8 atoms, 5×5×5 k-mesh): 15 s (5 steps) and 16 s (4 steps) on 16 vCPUs (Intel Xeon).", "r²SCAN relaxation in a fixed cell for the elastic constants, 3 runs (8 atoms, 5×5×5 k-mesh): from 15 s (1 step) to 49 s (5 steps) on 4 vCPUs (Intel Xeon), summing to 93 s.", "Together these used 14 vCPU-minutes."]}}